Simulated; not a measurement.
{"formula": "Cs3Cu2I5", "space_group": "Pnma", "property": "a calculation that gave no result", "of": "the paramagnet's gap, local moments and mass enhancement, from its d electrons' repulsion", "method": {"name": "DFT+DMFT, starting from the crystal as relaxed in r²SCAN+rVV10", "program": "Quantum ESPRESSO 7.5", "settings": {"double_counting": "following", "kelvin": 600, "anion_u": true}, "in_general": "Dynamical mean-field theory solves open d shells' density–density repulsion by quantum Monte Carlo, without magnetic order, spin–orbit coupling or correlations between atoms. It starts from DFT, with a fixed U lowering anions' p levels. U is from linear response (±0.5 eV), and J 70% of the atom's. Gaps are mostly within 1 eV of measurement (Fe₂O₃'s is nearly doubled), γ within about threefold. Some Mott insulators stay metallic. Its bands are r²SCAN's, or PBEsol's if that loop fails, lets a d count run away or loses a high spin. In our tests its gaps on r²SCAN's and PBEsol's bands differed by up to about 0.8 eV, either way. On r²SCAN's its γ was lower in 9 of 10 metals, typically by 15%, and so further below measurement in 8. On r²SCAN's bands over a third of the high-spin oxides of Mn, Fe and Co didn't settle, and so got no values. On PBEsol's, the fluoride MnF₂'s gap is 2 to 4 eV too narrow. Quantum ESPRESSO gives the bands and U. TRIQS gives the orbitals and lattice sums, and w2dynamics the Monte Carlo, which TRIQS repeats. Our own scripts run the loop, fit the self-energy, and derive gaps, masses and γ."}, "notes": ["Its times may leave out other runs that it had begun."], "structure": {"cell": {"a": 10.089, "b": 11.576, "c": 14.145}, "sites": [["Cs", "4c", 0.0887, 0.25, 0.0505], ["Cs", "8d", 0.0521, 0.5107, 0.3224], ["Cu", "4c", 0.2118, 0.25, 0.4548], ["Cu", "4c", 0.2409, 0.25, 0.6268], ["I", "4c", 0.1593, 0.25, 0.7938], ["I", "4c", 0.2957, 0.25, 0.2841], ["I", "4c", 0.4615, 0.25, 0.0116], ["I", "8d", 0.1938, 0.5589, 0.0497]], "relaxed_in": "r²SCAN+rVV10", "starting_structure": "a measured one from the Crystallography Open Database"}, "notes_on_the_results": {"notes": ["In PBEsol without spin, the d shells of Cu1 and Cu2 have under 0.25 states in the nearest 1.5 eV of the filled bands or of the empty ones. That is this method's cut-off, so it finds no open shell to correlate."]}, "run_times": {"this_calculation": ["Quantum ESPRESSO, PBEsol ground state with its orbital projections (40 atoms): 12 min on 16 vCPUs (AMD EPYC)."]}}